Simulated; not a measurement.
{"formula": "YN", "space_group": "Fm-3m", "property": "a calculation that gave no result", "of": "the cohesive energy", "method": {"name": "diffusion Monte Carlo on cohesion, starting from the crystal as relaxed in r²SCAN", "program": "Quantum ESPRESSO 7.5", "in_general": "Fixed-node diffusion Monte Carlo on LDA's orbitals with ccECP pseudopotentials, extrapolated from two supercells and two time steps, without vibrations or spin–orbit coupling. In our tests this set-up missed twelve simple crystals' measurements without zero-point energy (Goldzak et al., 2022) by 0.05 eV per atom on average and 0.12 at most. r²SCAN's average was 0.06. This set-up missed some compounds of Ti or later groups' metals by up to 0.8. Quantum ESPRESSO gives the crystal's orbitals and size corrections, and QMCPACK its energy. The free atoms are QMCPACK's on PySCF's orbitals, or PySCF's alone for H, Li, Be, Na and Mg. Our own scripts extrapolate the energies."}, "notes": ["Its times may leave out other runs that it had begun."], "structure": {"cell": {"a": 4.896}, "sites": [["Y", "4a", 0, 0, 0], ["N", "4b", 0.5, 0.5, 0.5]], "relaxed_in": "r²SCAN", "starting_structure": "a measured one from the Crystallography Open Database"}, "notes_on_the_results": {"notes": ["The calculation failed on YN in Fm-3m. It has almost no gap in LDA, whose orbitals this tool takes, and the tool is set up only for a clear one."]}, "run_times": {"this_calculation": ["Quantum ESPRESSO, LDA ground states without and with the KZK finite-size correction (2 atoms, 8×8×8 k-mesh, 300 Ry cutoff): 20 s on 16 vCPUs (AMD EPYC)."]}}